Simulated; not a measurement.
{"material": "amorphous SiO₂/largely crystalline HfO₂ with an oxide layer of 75% Sr and 25% Ba", "family": "dipole layers between amorphous silica and largely crystalline hafnia", "design": {"dopant": "Ba", "codopant": "Sr", "share": 75}, "added_cations_1e14_per_cm2": {"Ba": 1.81, "Sr": 5.44}, "method": "Learned potentials made this structure. NEP89 quenched the two films, and PET-MAD relaxed them, and then, with every mass set to 25 u, melted the middle of the stack at 5000 K, held it at 3200 K for 4.5 ps, cooled it to 1400 K in 9 ps and then to 100 K, and relaxed it. r²SCAN at 500 eV (PAW, Γ point, dipole correction) then relaxed it for up to 12 steps, towards 0.12 eV/Å. Atoms tagged 0 stayed where the potentials put them, and those tagged 2 moved as one body. The undoped stacks' and crystalline oxides' values were calculated beforehand in the DFT code, with the same PAW files. A threshold shift is the vacuum step of a blank, which is the same stack with a layer of HfO₂, less this stack's.", "check_against_measurements": "This method missed its check: for six elements, differences between mean shifts were 0.32 V off, where 0.25 was allowed and predicting no change gives 0.44. That supports a large change's direction, and not its size. The other quantities are unchecked. No measured shift was compared for Ba. Measured with Sr alone, in other stacks: the most negative of five caps of unknown dose (Kirsch et al., Applied Physics Letters, 2008), whose shifts were 0.25 to 0.6 V in size (Sivasubramani et al., VLSI Symposium 2007).", "limits": "There is no silicon channel, gate metal or fixed charge, and the layer was put at the interface by hand. The potentials have no explicit long-range electrostatics. PET-MAD's energies favour large dipoles more than r²SCAN's do, so it probably exaggerates differences between layers. The slab's free faces can set its gap. The melt's height is fixed by an assumed volume for each oxide, which the added thickness mostly repeats.", "note": "This is one small glass. Its step scatters from glass to glass by 0.6 to 1.2 V, depending on the layer, so only the mean of many is a prediction. A state's shares are as the DFT code divides it among the atoms, and another division would give other shares.", "zero_of_the_shifts": "The blank only adds HfO₂ to HfO₂, which should shift nothing, yet its vacuum step lies 0.26 ± 0.05 V from that of the stack with no layer, for an unknown cause. So the zero of these shifts is unsure by about that much, and those from the blank were mostly more negative than the measured ones.", "threshold_shift_of_all_cells_V": {"mean": -1.08, "standard_error": 0.088, "cells": 127, "mean_from_the_stack_with_no_layer": -0.823}, "r2SCAN": {"vacuum_step_hafnia_less_silica_eV": -0.513, "slab_gap_eV": 4.16, "highest_filled_state_shares": {"O": 0.96, "Si": 0.0, "Hf": 0.04, "Sr": 0.0, "Ba": 0.0}, "lowest_empty_state_shares": {"O": 0.64, "Si": 0.13, "Hf": 0.02, "Sr": 0.19, "Ba": 0.01}, "threshold_shift_V": -1.873, "largest_force_left_eV_per_angstrom": 0.111, "dopants": {"Ba": {"effective_coordination_number": 6.53, "oxygen_bond_angstrom": 2.813, "share_of_its_oxygens_on_Si": 0.53, "share_of_its_oxygens_on_Hf": 0.67}, "Sr": {"effective_coordination_number": 5.39, "oxygen_bond_angstrom": 2.556, "share_of_its_oxygens_on_Si": 0.64, "share_of_its_oxygens_on_Hf": 0.46}}, "Si_O_Si_bridges": 42, "oxygens_on_one_Si": 13, "O_O_bonds": 0}, "structure_from_the_learned_potentials": {"cell_angstrom": [10.5, 10.5, 29.0], "elements": "O Si Si Si O O O Si O O O Si Si O Si O Si Si Si O Si O O Si O O O Si Si O O O O O Si O O Si O O Si O O O O Si O O Si O O O O Si O Si O O O Si Si O O Si O O O O O O O O Hf O O Hf O O O O Hf O O Hf Hf O Hf O O O Hf O Hf O O O O O Hf O Hf O O O Hf O O Hf O O Hf Hf O O Hf O O O O Hf Hf O O O O Hf O Hf O O Hf O O O Hf O O O Hf O Hf O O Hf O Sr O O Sr Sr Sr O Sr O Ba Sr Ba O O O", "tags": "1110001111100100011011100101100111000101100000110010101100000111001000012121221112122112221111122121211122121111212222112211112222121122222211211111111111111111", "positions_angstrom": [[4.733, 10.36, 13.939], [2.676, 2.421, 12.712], [6.095, 7.781, 9.133], [1.159, 3.825, 5.854], [6.919, 7.622, 5.87], [6.469, 1.469, 6.091], [10.349, 4.071, 9.773], [10.491, 3.691, 11.409], [10.084, 8.984, 15.133], [7.884, 0.352, 10.997], [4.043, 9.883, 11.456], [8.874, 3.632, 6.18], [10.361, 4.846, 8.355], [4.899, 7.235, 13.519], [3.841, 4.795, 5.658], [1.033, 4.197, 7.441], [7.846, 0.888, 6.769], [6.877, 0.408, 9.692], [3.586, 9.275, 9.986], [4.77, 3.497, 5.259], [5.166, 2.894, 10.812], [10.478, 0.54, 10.441], [0.714, 6.854, 17.561], [8.081, 8.376, 6.754], [1.217, 0.791, 8.091], [6.545, 6.981, 10.474], [1.856, 8.238, 7.272], [3.331, 7.318, 13.927], [0.811, 10.259, 9.316], [8.982, 2.022, 6.473], [10.392, 9.069, 8.724], [6.14, 3.99, 11.389], [4.272, 7.811, 9.792], [5.672, 3.304, 14.822], [2.26, 1.358, 6.988], [3.602, 4.779, 7.257], [3.718, 9.927, 8.481], [9.346, 0.878, 11.53], [2.317, 4.683, 5.066], [5.83, 1.625, 10.041], [3.458, 10.129, 13.01], [7.567, 8.204, 8.313], [1.594, 2.268, 5.839], [10.159, 4.002, 5.228], [4.715, 6.122, 5.336], [6.066, 3.047, 6.142], [2.939, 3.132, 14.165], [6.07, 9.5, 9.7], [0.318, 7.854, 7.747], [0.245, 6.421, 8.521], [1.966, 9.447, 10.129], [8.157, 9.908, 6.212], [2.672, 8.804, 13.54], [4.162, 3.597, 8.2], [9.382, 2.501, 11.606], [4.175, 3.177, 15.296], [7.372, 3.883, 5.618], [3.384, 2.216, 7.8], [7.768, 0.681, 8.354], [3.17, 9.232, 7.105], [5.41, 7.195, 6.346], [4.052, 2.442, 11.888], [4.177, 3.807, 9.783], [9.043, 9.588, 14.034], [5.585, 6.609, 7.861], [2.811, 0.039, 6.212], [2.347, 0.856, 12.985], [9.612, 7.793, 6.626], [8.996, 4.578, 7.502], [4.389, 8.449, 6.414], [5.712, 3.369, 7.714], [2.497, 6.223, 13.115], [4.188, 0.023, 23.506], [8.596, 4.806, 15.682], [5.66, 0.024, 22.121], [3.367, 10.274, 19.904], [2.895, 8.781, 23.878], [8.18, 7.022, 21.926], [2.118, 3.365, 18.303], [9.618, 1.378, 19.702], [9.571, 5.382, 17.27], [8.183, 3.523, 21.928], [9.592, 0.292, 13.018], [4.188, 3.524, 23.508], [6.772, 5.276, 22.412], [9.425, 9.221, 18.975], [2.399, 5.842, 16.838], [5.655, 7.025, 22.118], [0.089, 1.773, 23.929], [0.088, 8.775, 23.931], [4.083, 2.86, 18.234], [7.44, 0.069, 17.725], [6.716, 3.802, 19.443], [6.933, 1.888, 20.249], [1.252, 5.118, 20.307], [2.934, 0.025, 21.92], [5.336, 8.772, 23.934], [7.099, 8.824, 20.232], [9.44, 3.523, 23.509], [2.936, 6.452, 18.737], [1.521, 5.278, 22.407], [5.813, 7.017, 18.265], [3.13, 7.205, 15.58], [0.888, 4.87, 16.02], [1.525, 1.776, 22.405], [0.404, 7.027, 22.116], [10.354, 0.424, 17.16], [6.775, 1.774, 22.414], [4.73, 4.366, 19.436], [1.612, 1.518, 20.224], [4.68, 6.649, 19.789], [0.476, 0.028, 19.043], [5.66, 3.525, 22.121], [4.488, 1.181, 19.138], [1.524, 8.776, 22.404], [0.409, 0.025, 22.115], [0.086, 5.275, 23.931], [5.333, 5.275, 23.934], [10.016, 3.589, 18.103], [0.639, 3.274, 19.675], [9.438, 7.024, 23.508], [8.186, 0.018, 21.928], [6.631, 5.681, 20.359], [8.368, 7.473, 17.21], [4.329, 8.61, 19.92], [7.912, 0.195, 19.707], [2.932, 3.526, 21.924], [9.442, 0.022, 23.507], [8.146, 5.276, 23.882], [8.149, 1.776, 23.883], [8.949, 9.444, 16.848], [2.892, 5.28, 23.878], [2.35, 10.279, 18.191], [9.598, 6.364, 19.441], [6.773, 8.774, 22.411], [2.928, 7.034, 21.922], [0.407, 3.526, 22.116], [2.896, 1.777, 23.877], [4.185, 7.026, 23.507], [5.336, 1.774, 23.934], [0.979, 6.981, 19.551], [1.433, 8.893, 20.233], [8.146, 8.774, 23.884], [7.776, 7.145, 19.222], [9.891, 4.982, 12.089], [7.951, 5.144, 10.569], [7.76, 5.053, 18.253], [6.088, 3.05, 17.698], [7.522, 2.192, 15.978], [1.122, 2.395, 16.267], [6.316, 8.88, 12.38], [3.78, 1.935, 16.313], [6.345, 5.567, 16.189], [3.873, 4.444, 16.354], [4.535, 9.838, 16.517], [4.335, 5.894, 11.425], [10.454, 6.513, 13.97], [7.982, 10.306, 15.092], [1.465, 3.173, 11.908], [8.484, 8.377, 13.155]]}, "structure_after_r2SCAN": {"cell_angstrom": [10.5, 10.5, 29.0], "elements": "O Si Si Si O O O Si O O O Si Si O Si O Si Si Si O Si O O Si O O O Si Si O O O O O Si O O Si O O Si O O O O Si O O Si O O O O Si O Si O O O Si Si O O Si O O O O O O O O Hf O O Hf O O O O Hf O O Hf Hf O Hf O O O Hf O Hf O O O O O Hf O Hf O O O Hf O O Hf O O Hf Hf O O Hf O O O O Hf Hf O O O O Hf O Hf O O Hf O O O Hf O O O Hf O Hf O O Hf O Sr O O Sr Sr Sr O Sr O Ba Sr Ba O O O", "tags": "1110001111100100011011100101100111000101100000110010101100000111001000012121221112122112221111122121211122121111212222112211112222121122222211211111111111111111", "positions_angstrom": [[4.704, 10.348, 13.9], [2.659, 2.34, 12.532], [6.104, 7.773, 9.129], [1.159, 3.825, 5.854], [6.919, 7.622, 5.87], [6.469, 1.469, 6.091], [10.298, 4.11, 9.768], [10.536, 3.676, 11.356], [10.021, 9.114, 14.946], [7.846, 0.414, 10.981], [4.072, 9.881, 11.414], [8.874, 3.632, 6.18], [10.361, 4.846, 8.355], [5.049, 7.222, 13.608], [3.841, 4.795, 5.658], [1.033, 4.197, 7.441], [7.846, 0.888, 6.769], [6.856, 0.399, 9.663], [3.576, 9.265, 9.973], [4.77, 3.497, 5.259], [5.185, 2.865, 10.758], [10.423, 0.619, 10.336], [0.541, 7.029, 17.191], [8.081, 8.376, 6.754], [1.217, 0.791, 8.091], [6.542, 6.981, 10.473], [1.856, 8.238, 7.272], [3.442, 7.286, 13.869], [0.798, 10.271, 9.302], [8.982, 2.022, 6.473], [10.392, 9.069, 8.724], [6.178, 3.932, 11.351], [4.255, 7.804, 9.764], [5.535, 3.433, 14.432], [2.26, 1.358, 6.988], [3.602, 4.779, 7.257], [3.718, 9.927, 8.481], [9.317, 0.96, 11.438], [2.317, 4.683, 5.066], [5.795, 1.606, 9.942], [3.454, 10.102, 12.954], [7.567, 8.204, 8.313], [1.594, 2.268, 5.839], [10.159, 4.002, 5.228], [4.715, 6.122, 5.336], [6.066, 3.047, 6.142], [2.799, 3.191, 13.909], [6.069, 9.486, 9.682], [0.318, 7.854, 7.747], [0.245, 6.421, 8.521], [1.954, 9.482, 10.136], [8.157, 9.908, 6.212], [2.715, 8.722, 13.396], [4.162, 3.597, 8.2], [9.331, 2.58, 11.562], [4.07, 3.29, 14.99], [7.372, 3.883, 5.618], [3.384, 2.216, 7.8], [7.768, 0.681, 8.354], [3.17, 9.232, 7.105], [5.41, 7.195, 6.346], [4.077, 2.321, 11.793], [4.176, 3.817, 9.778], [9.05, 9.625, 13.759], [5.585, 6.609, 7.861], [2.811, 0.039, 6.212], [2.321, 0.798, 12.899], [9.612, 7.793, 6.626], [8.996, 4.578, 7.502], [4.389, 8.449, 6.414], [5.712, 3.369, 7.714], [2.703, 6.184, 12.972], [3.938, 0.365, 23.112], [8.4, 5.147, 15.274], [5.41, 0.366, 21.727], [3.083, 10.621, 19.527], [2.645, 9.123, 23.484], [7.93, 7.365, 21.532], [2.011, 3.83, 17.891], [9.35, 1.661, 19.325], [9.352, 5.658, 16.87], [7.933, 3.866, 21.534], [9.676, 0.389, 12.897], [3.938, 3.866, 23.114], [6.522, 5.619, 22.018], [9.192, 9.501, 18.599], [2.22, 5.82, 16.686], [5.405, 7.367, 21.724], [-0.161, 2.116, 23.535], [-0.162, 9.117, 23.537], [3.971, 3.104, 17.864], [7.183, 0.309, 17.32], [6.545, 4.128, 19.075], [6.699, 2.2, 19.872], [1.034, 5.469, 19.931], [2.684, 0.367, 21.526], [5.086, 9.115, 23.54], [6.845, 9.139, 19.841], [9.19, 3.866, 23.115], [2.721, 6.768, 18.457], [1.271, 5.62, 22.013], [5.593, 7.372, 17.857], [3.088, 7.198, 15.47], [0.718, 5.016, 15.696], [1.275, 2.118, 22.011], [0.154, 7.369, 21.722], [10.054, 0.744, 16.769], [6.525, 2.116, 22.02], [4.573, 4.689, 18.984], [1.384, 1.867, 19.809], [4.483, 7.006, 19.402], [0.208, 0.359, 18.651], [5.41, 3.867, 21.728], [4.307, 1.468, 18.861], [1.274, 9.118, 22.01], [0.159, 0.368, 21.721], [-0.164, 5.618, 23.537], [5.083, 5.617, 23.54], [9.835, 3.897, 17.78], [0.502, 3.649, 19.292], [9.188, 7.367, 23.114], [7.936, 0.36, 21.534], [6.412, 6.022, 19.969], [8.165, 7.726, 16.856], [4.073, 8.974, 19.425], [7.652, 0.511, 19.329], [2.682, 3.868, 21.53], [9.192, 0.364, 23.114], [7.896, 5.619, 23.488], [7.899, 2.118, 23.489], [8.731, 9.662, 16.509], [2.642, 5.622, 23.484], [2.088, 10.712, 17.796], [9.389, 6.69, 19.094], [6.523, 9.117, 22.018], [2.678, 7.376, 21.528], [0.157, 3.869, 21.722], [2.646, 2.119, 23.483], [3.935, 7.368, 23.113], [5.086, 2.116, 23.54], [0.758, 7.322, 19.166], [1.191, 9.252, 19.832], [7.896, 9.116, 23.49], [7.583, 7.449, 18.871], [10.112, 4.96, 12.154], [8.027, 5.258, 10.921], [7.557, 5.364, 17.871], [5.963, 3.268, 17.358], [7.329, 2.339, 15.603], [1.021, 2.532, 15.906], [6.338, 8.976, 12.429], [3.703, 2.07, 16.032], [6.122, 5.857, 15.763], [3.769, 4.571, 16.001], [4.544, 9.837, 16.524], [4.427, 5.873, 11.347], [10.716, 6.783, 13.734], [7.804, 10.265, 14.649], [1.49, 3.01, 11.623], [8.644, 8.425, 12.786]]}, "run_times": ["melt and quench of 2 cells with the learned potential PET-MAD, 64 runs (160 atoms): 2,636 to 7,212 s each on 4 vCPUs (AMD EPYC, Intel Xeon).", "r²SCAN relaxation, 127 runs (160 atoms): 93 to 1,221 s each on 16 vCPUs (AMD EPYC, Intel Xeon).", "HSE06 single point, 4 runs (160 atoms): 686 to 1,504 s each on 16 vCPUs (AMD EPYC, Intel Xeon)."]}